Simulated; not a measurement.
{"formula": "BaCa2P2", "space_group": "P-3m1", "property": "band gap under pressure", "method": {"name": "r²SCAN+rVV10, from cells of slightly less and more volume with the shape and atoms relaxed, at 0 K", "program": "dft", "known_error": "In our tests of r²SCAN on nine mostly stiff crystals without moments, the gap's dE/d ln V was on average 1.0 eV from the measured one and its dE/dP 7 meV per GPa, though a soft crystal's error per GPa can be many times that."}, "notes": ["The remaining notes are on the crystal's structure and ground state.", "The gap in r²SCAN+rVV10 is typically 20 to 30% too narrow, by our tests."], "caution": "Some of these results are doubtful; see the notes after them.", "values": {"gap_slope_with_pressure_meV_per_GPa": -15.9, "gap_slope_with_log_volume_eV": 0.68, "least_direct_gap_slope_with_log_volume_eV": 1.02, "hydrostatic_bulk_modulus_GPa": 43.1}, "structure": {"cell": {"a": 4.752, "c": 7.807}, "sites": [["Ba", "1a", 0, 0, 0], ["Ca", "2d", "1/3", "2/3", 0.3622], ["P", "2d", "1/3", "2/3", 0.7418]], "relaxed_in": "r²SCAN+rVV10", "starting_structure": "a calculated one, made by putting other elements into a structure from the Materials Project or the Crystallography Open Database and relaxing it with the learned potential PET-OMat"}, "ground_state": {"method": "r²SCAN+rVV10", "program": "dft", "energy_above_hull_meV_per_atom": 0, "band_gap_eV": 1.76, "magnetic_order": "none"}, "notes_on_the_results": {"notes": ["With 2% less and more volume (steps of 0.02 in ln V), and the shape and atoms relaxed, the pressure changes by +0.89 and −0.83 GPa, which is a bulk modulus of 43.1 GPa. Each 1% of volume changes a by 0.27% and c by 0.46%.", "The r²SCAN+rVV10 gap changes by −14 meV when squeezed and by +13 meV when stretched, so dE/d ln V is 0.68 eV and dE/dP is −15.9 meV per GPa.", "The least direct gap changes by −22 meV when squeezed and by +19 meV when stretched, so its dE/d ln V is 1.02 eV and its dE/dP is −23.7 meV per GPa.", "A slope of under 1 eV in the volume is within the method's error, so even its sign is unsure."]}, "run_times": {"this_property": ["r²SCAN+rVV10 relaxation in a fixed cell, 5 runs (5 atoms, 288 k-points): from 12 s (1 step) to 21 s (4 steps) on 4 vCPUs (AMD EPYC), summing to 80 s.", "r²SCAN+rVV10 single point with band energies, 3 runs (5 atoms, 75 k-points, bands at 24 k-points): 7 to 8 s each on 4 vCPUs (AMD EPYC), summing to 23 s.", "Together these used 6.9 vCPU-minutes."]}}